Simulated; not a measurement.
{"formula": "C11H16Cu3N6OS3", "space_group": "P-1", "property": "electric field gradients and quadrupole couplings", "method": {"name": "r²SCAN+rVV10", "program": "dft", "known_error": "In our tests on 74 crystals, none a known magnet or with a U, 83 quadrupole couplings lay typically 10% from the measured ones, but small ones can be far off, and in four salts with nearly degenerate d orbitals Fe's Mössbauer splittings were mostly 1.6 to 3 times too large."}, "notes": ["The gradients are for atoms at rest. Vzz is the tensor's principal value of largest size. A coupling is the size of eQVzz/h, for the isotope's tabulated quadrupole moment Q (Stone, IAEA, INDC(NDS)-0833, 2021). A site's number counts its element's sites in the structure's order.", "The gradients are those of the magnetic state, whose order, uneven filling of the orbitals or slight distortion can give a site a gradient or an asymmetry that the structure's symmetry forbids. Where it makes a site's atoms differ, the largest is given. An NQR line leaves out the hyperfine field of that order, which would split it.", "Our tests had no ²H, and no ¹⁴N in a molecule. Where water or a CH₃, NH₃ or NH₄ group turns, a measured coupling is an average, and can be far smaller.", "The remaining notes are on the crystal's structure and ground state.", "r²SCAN binds monovalent Cu in oxides too weakly against divalent Cu and the metal, by about 0.1 eV for each Cu atom in our test against measurement. So it makes Cu₂O unstable against CuO and Cu, though the real one is stable.", "Without a U, the gap in r²SCAN+rVV10 of a compound with moments on an open d shell can be several times too narrow.", "r²SCAN+rVV10 can choose the wrong magnetic order, or give one to a crystal that really has none."], "values": {"sites": {"Cu1": {"Vzz_1e21_V_per_m2": -4.26, "asymmetry": 0.76, "Vzz_axis": "at 83° to its shortest bond (to O)", "isotope": "63Cu", "quadrupole_coupling_size_MHz": 22.7, "highest_NQR_line_MHz": 12.4}, "Cu2": {"Vzz_1e21_V_per_m2": -4.59, "asymmetry": 0.36, "Vzz_axis": "at 13° to its shortest bond (to N)", "isotope": "63Cu", "quadrupole_coupling_size_MHz": 24.4, "highest_NQR_line_MHz": 12.5}, "Cu3": {"Vzz_1e21_V_per_m2": 12.2, "asymmetry": 0.55, "Vzz_axis": "at 89° to its shortest bond (to N)", "isotope": "63Cu", "quadrupole_coupling_size_MHz": 64.7, "highest_NQR_line_MHz": 34.0}, "C1": {"Vzz_1e21_V_per_m2": 0.98, "asymmetry": 0.3}, "C2": {"Vzz_1e21_V_per_m2": -1.46, "asymmetry": 0.64}, "C3": {"Vzz_1e21_V_per_m2": 3.07, "asymmetry": 0.06}, "C4": {"Vzz_1e21_V_per_m2": 3.55, "asymmetry": 0.27}, "C5": {"Vzz_1e21_V_per_m2": 2.75, "asymmetry": 0.35}, "C6": {"Vzz_1e21_V_per_m2": -2.77, "asymmetry": 0.02}, "C7": {"Vzz_1e21_V_per_m2": 0.88, "asymmetry": 0.71}, "C8": {"Vzz_1e21_V_per_m2": 2.66, "asymmetry": 0.3}, "C9": {"Vzz_1e21_V_per_m2": 2.96, "asymmetry": 0.15}, "C10": {"Vzz_1e21_V_per_m2": -2.75, "asymmetry": 0.17}, "C11": {"Vzz_1e21_V_per_m2": -2.9, "asymmetry": 0.15}, "O": {"Vzz_1e21_V_per_m2": 19.2, "asymmetry": 0.23, "isotope": "17O", "quadrupole_coupling_size_MHz": 11.9, "highest_NQR_line_MHz": 3.53}, "N1": {"Vzz_1e21_V_per_m2": -7.13, "asymmetry": 0.66, "isotope": "14N", "quadrupole_coupling_size_MHz": 3.52, "highest_NQR_line_MHz": 3.22}, "N2": {"Vzz_1e21_V_per_m2": -4.58, "asymmetry": 0.69, "isotope": "14N", "quadrupole_coupling_size_MHz": 2.26, "highest_NQR_line_MHz": 2.09}, "N3": {"Vzz_1e21_V_per_m2": -7.19, "asymmetry": 0.05, "isotope": "14N", "quadrupole_coupling_size_MHz": 3.55, "highest_NQR_line_MHz": 2.71}, "N4": {"Vzz_1e21_V_per_m2": -3.32, "asymmetry": 0.22, "isotope": "14N", "quadrupole_coupling_size_MHz": 1.64, "highest_NQR_line_MHz": 1.32}, "N5": {"Vzz_1e21_V_per_m2": -2.94, "asymmetry": 0.24, "isotope": "14N", "quadrupole_coupling_size_MHz": 1.45, "highest_NQR_line_MHz": 1.18}, "N6": {"Vzz_1e21_V_per_m2": -2.64, "asymmetry": 0.5, "isotope": "14N", "quadrupole_coupling_size_MHz": 1.3, "highest_NQR_line_MHz": 1.14}, "H1": {"Vzz_1e21_V_per_m2": 2.77, "asymmetry": 0.06, "isotope": "2H", "quadrupole_coupling_size_MHz": 0.191, "highest_NQR_line_MHz": 0.147}, "H2": {"Vzz_1e21_V_per_m2": 2.7, "asymmetry": 0.03, "isotope": "2H", "quadrupole_coupling_size_MHz": 0.187, "highest_NQR_line_MHz": 0.142}, "H3": {"Vzz_1e21_V_per_m2": 2.77, "asymmetry": 0.03, "isotope": "2H", "quadrupole_coupling_size_MHz": 0.191, "highest_NQR_line_MHz": 0.145}, "H4": {"Vzz_1e21_V_per_m2": 2.86, "asymmetry": 0.05, "isotope": "2H", "quadrupole_coupling_size_MHz": 0.198, "highest_NQR_line_MHz": 0.151}, "H5": {"Vzz_1e21_V_per_m2": 2.77, "asymmetry": 0.06, "isotope": "2H", "quadrupole_coupling_size_MHz": 0.191, "highest_NQR_line_MHz": 0.147}, "H6": {"Vzz_1e21_V_per_m2": 2.68, "asymmetry": 0.07, "isotope": "2H", "quadrupole_coupling_size_MHz": 0.185, "highest_NQR_line_MHz": 0.142}, "H7": {"Vzz_1e21_V_per_m2": 2.62, "asymmetry": 0.07, "isotope": "2H", "quadrupole_coupling_size_MHz": 0.181, "highest_NQR_line_MHz": 0.139}, "H8": {"Vzz_1e21_V_per_m2": 2.72, "asymmetry": 0.02, "isotope": "2H", "quadrupole_coupling_size_MHz": 0.188, "highest_NQR_line_MHz": 0.142}, "H9": {"Vzz_1e21_V_per_m2": 2.61, "asymmetry": 0.05, "isotope": "2H", "quadrupole_coupling_size_MHz": 0.18, "highest_NQR_line_MHz": 0.137}, "H10": {"Vzz_1e21_V_per_m2": 2.6, "asymmetry": 0.05, "isotope": "2H", "quadrupole_coupling_size_MHz": 0.18, "highest_NQR_line_MHz": 0.137}, "H11": {"Vzz_1e21_V_per_m2": 2.75, "asymmetry": 0.03, "isotope": "2H", "quadrupole_coupling_size_MHz": 0.19, "highest_NQR_line_MHz": 0.144}, "H12": {"Vzz_1e21_V_per_m2": 2.77, "asymmetry": 0.04, "isotope": "2H", "quadrupole_coupling_size_MHz": 0.191, "highest_NQR_line_MHz": 0.146}, "H13": {"Vzz_1e21_V_per_m2": 2.74, "asymmetry": 0.07, "isotope": "2H", "quadrupole_coupling_size_MHz": 0.189, "highest_NQR_line_MHz": 0.145}, "H14": {"Vzz_1e21_V_per_m2": 2.68, "asymmetry": 0.05, "isotope": "2H", "quadrupole_coupling_size_MHz": 0.185, "highest_NQR_line_MHz": 0.141}, "H15": {"Vzz_1e21_V_per_m2": 2.66, "asymmetry": 0.07, "isotope": "2H", "quadrupole_coupling_size_MHz": 0.184, "highest_NQR_line_MHz": 0.141}, "H16": {"Vzz_1e21_V_per_m2": 2.8, "asymmetry": 0.08, "isotope": "2H", "quadrupole_coupling_size_MHz": 0.193, "highest_NQR_line_MHz": 0.149}, "S1": {"Vzz_1e21_V_per_m2": 20.8, "asymmetry": 0.29, "isotope": "33S", "quadrupole_coupling_size_MHz": 34.9, "highest_NQR_line_MHz": 17.7}, "S2": {"Vzz_1e21_V_per_m2": 21.3, "asymmetry": 0.21, "isotope": "33S", "quadrupole_coupling_size_MHz": 35.8, "highest_NQR_line_MHz": 18.0}, "S3": {"Vzz_1e21_V_per_m2": 21.1, "asymmetry": 0.25, "isotope": "33S", "quadrupole_coupling_size_MHz": 35.4, "highest_NQR_line_MHz": 17.9}}}, "structure": {"cell": {"a": 9.746, "b": 9.982, "c": 10.398, "alpha": 96.26, "beta": 102.42, "gamma": 114.22}, "sites": [["Cu", "2i", 0.0893, 0.2016, 0.0628], ["Cu", "2i", 0.3576, 0.8896, 0.4517], ["Cu", "2i", 0.3958, 0.0741, 0.9902], ["C", "2i", 0.0427, 0.1028, 0.6472], ["C", "2i", 0.0891, 0.1686, 0.7933], ["C", "2i", 0.0945, 0.3507, 0.3289], ["C", "2i", 0.187, 0.3273, 0.8563], ["C", "2i", 0.2225, 0.5116, 0.19], ["C", "2i", 0.2354, 0.8482, 0.1485], ["C", "2i", 0.2702, 0.4331, 0.7776], ["C", "2i", 0.2879, 0.5135, 0.0695], ["C", "2i", 0.3415, 0.3693, 0.3063], ["C", "2i", 0.4, 0.1215, 0.7097], ["C", "2i", 0.3953, 0.7897, 0.7259], ["O", "2i", 0.0527, 0.0573, 0.1733], ["N", "2i", 0.0422, 0.0841, 0.8781], ["N", "2i", 0.1934, 0.3656, 0.9809], ["N", "2i", 0.1935, 0.3704, 0.2374], ["N", "2i", 0.2586, 0.8551, 0.2647], ["N", "2i", 0.3953, 0.1144, 0.8205], ["N", "2i", 0.4881, 0.8285, 0.8321], ["H", "2i", 0.0145, 0.6473, 0.7215], ["H", "2i", 0.0853, 0.9512, 0.3931], ["H", "2i", 0.0815, 0.0156, 0.631], ["H", "2i", 0.0929, 0.1872, 0.5909], ["H", "2i", 0.0668, 0.2418, 0.3554], ["H", "2i", 0.1092, 0.514, 0.1585], ["H", "2i", 0.1554, 0.4409, 0.4206], ["H", "2i", 0.1864, 0.453, 0.7031], ["H", "2i", 0.2829, 0.604, 0.0209], ["H", "2i", 0.3006, 0.6097, 0.2726], ["H", "2i", 0.3272, 0.3844, 0.7206], ["H", "2i", 0.3566, 0.5418, 0.842], ["H", "2i", 0.3146, 0.2631, 0.3379], ["H", "2i", 0.4115, 0.5356, 0.1008], ["H", "2i", 0.4064, 0.4634, 0.395], ["H", "2i", 0.4135, 0.3778, 0.238], ["S", "2i", 0.201, 0.8395, 0.9851], ["S", "2i", 0.2596, 0.7258, 0.5806], ["S", "2i", 0.4053, 0.1329, 0.5543]], "relaxed_in": "r²SCAN+rVV10", "starting_structure": "a measured one from the Crystallography Open Database"}, "ground_state": {"method": "r²SCAN+rVV10", "program": "dft", "energy_above_hull_meV_per_atom": 258, "magnetic_order": "antiferromagnetic"}, "notes_on_the_results": {"notes": ["By Löwdin's projections, Cu1's d orbitals hold 9.38 electrons, and dxy + dx²−y² − (dxz + dyz)/2 − dz² is −0.44, with z along the axis of Vzz; Cu2's d orbitals hold 9.77 electrons, and dxy + dx²−y² − (dxz + dyz)/2 − dz² is +0.05, with z along the axis of Vzz; Cu3's d orbitals hold 9.69 electrons, and dxy + dx²−y² − (dxz + dyz)/2 − dz² is −0.08, with z along the axis of Vzz. These counts move charge from anions to cations, so they compare only between sites with like neighbours, and to about 0.03 electron. A positive imbalance makes Vzz more positive, but uneven p orbitals, which aren't counted, often outweigh it.", "The remaining notes are on the crystal's structure and ground state.", "Its volume ends 6% smaller than in the measured structure from which it began. The calculation leaves out thermal and zero-point expansion."]}, "run_times": {"this_property": ["r²SCAN+rVV10 single point with electric field gradients (80 atoms, 48 k-points, spin-polarised): 8.8 min on 16 vCPUs (Intel Xeon).", "r²SCAN+rVV10 single point (80 atoms, 48 k-points, spin-polarised): 7.0 min on 16 vCPUs (AMD EPYC).", "Together these used 4.2 vCPU-hours."]}}